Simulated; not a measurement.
{"formula": "Sc2Ni2Sn", "space_group": "P4/mbm", "property": "phonon spectrum", "method": {"name": "harmonic phonons by finite displacements in r²SCAN", "program": "The DFT code for the forces and phonopy 4.13 for the interpolation, with our own scripts for the force constants and sums", "known_error": "In our tests on crystals that r²SCAN makes metals without moments, the entropy at 298 K was typically 2% from the measured one and at worst 13% too low (13 crystals), the highest optical frequency at Γ, without any longitudinal shift, typically 4% and at worst 14% (14), and the zone's boundary wasn't tested."}, "notes": ["The force constants are from frozen waves at 7 distinct wavevectors, on a superlattice that is at least 13 Å across. The softest waves were calculated again with more k-points.", "The electrons are smeared by 0.15 eV, which weakens any anomaly that comes from the Fermi surface.", "The sums over the modes are given whether or not the crystal survives to each temperature, and leave out anharmonicity, thermal expansion and the electrons' part.", "The k-points can move a metal's low modes far: in our tests a denser mesh raised one by half in one metal, and made a large imaginary one real in another.", "An instability that the Fermi surface causes between the calculated wavevectors could be missed, as could a weak one to a uniform strain.", "The Debye temperature is that of a Debye spectrum with the same mean frequency, and can lie far from the usual one, which rests on the sound waves.", "The dispersion's lines are in the reciprocal axes of the conventional cell, and run from Γ up to the wave that doubles the primitive cell. A point with * is interpolated, which is least sure for the lowest branches, and can make a real mode imaginary.", "The values leave out spin–orbit coupling."], "caution": "The crystal's structure or ground state is in some doubt; see the notes after the results.", "values": {"has_imaginary_modes": false, "highest_frequency_cm-1": 260, "optical_frequencies_at_gamma_cm-1": [97, 97, 99, 112, 121, 124, 128, 128, 136, 137, 139, 139, 158, 158, 178, 186, 189, 189, 194, 198, 206, 206, 213, 217, 217, 234, 238], "frequencies_at_zone_boundary_cm-1": {"Z": [33, 81, 89, 89, 110, 120, 120, 123, 123, 125, 131, 134, 134, 140, 140, 143, 166, 166, 180, 189, 198, 198, 205, 220, 221, 224, 243, 243, 245, 260], "X": [61, 61, 69, 69, 104, 104, 119, 119, 119, 119, 120, 120, 129, 129, 146, 146, 178, 178, 183, 183, 200, 200, 203, 203, 208, 208, 217, 217, 238, 238], "R": [62, 62, 88, 88, 114, 114, 118, 118, 123, 123, 131, 131, 135, 135, 141, 141, 181, 181, 192, 192, 194, 194, 198, 198, 223, 223, 240, 240, 248, 248], "A": [68, 68, 83, 83, 114, 114, 114, 114, 123, 123, 132, 132, 136, 136, 142, 142, 178, 178, 184, 184, 195, 195, 205, 205, 224, 224, 235, 235, 252, 252], "M": [79, 79, 84, 84, 88, 88, 108, 108, 120, 120, 126, 126, 140, 140, 146, 146, 172, 172, 192, 192, 194, 194, 196, 196, 208, 208, 214, 214, 236, 236]}, "dispersion_cm-1": {"(ζ, 0, 0)": {"ζ = 0": [0, 0, 0, 97, 97, 99, 112, 121, 124, 128, 128, 136, 137, 139, 139, 158, 158, 178, 186, 189, 189, 194, 198, 206, 206, 213, 217, 217, 234, 238], "ζ = 1/4*": [31, 35, 61, 85, 93, 100, 116, 120, 121, 122, 124, 127, 134, 142, 148, 148, 165, 178, 188, 190, 192, 195, 198, 208, 210, 212, 213, 217, 235, 239], "ζ = 1/2": [61, 61, 69, 69, 104, 104, 119, 119, 119, 119, 120, 120, 129, 129, 146, 146, 178, 178, 183, 183, 200, 200, 203, 203, 208, 208, 217, 217, 238, 238]}, "(ζ, ζ, 0)": {"ζ = 0": [0, 0, 0, 97, 97, 99, 112, 121, 124, 128, 128, 136, 137, 139, 139, 158, 158, 178, 186, 189, 189, 194, 198, 206, 206, 213, 217, 217, 234, 238], "ζ = 1/4*": [45, 49, 83, 86, 92, 93, 114, 116, 119, 121, 123, 126, 134, 140, 148, 149, 165, 180, 186, 191, 192, 194, 203, 207, 207, 208, 215, 216, 235, 238], "ζ = 1/2": [79, 79, 84, 84, 88, 88, 108, 108, 120, 120, 126, 126, 140, 140, 146, 146, 172, 172, 192, 192, 194, 194, 196, 196, 208, 208, 214, 214, 236, 236]}, "(0, 0, ζ)": {"ζ = 0": [0, 0, 0, 97, 97, 99, 112, 121, 124, 128, 128, 136, 137, 139, 139, 158, 158, 178, 186, 189, 189, 194, 198, 206, 206, 213, 217, 217, 234, 238], "ζ = 1/4*": [74, 74, 95, 98, 100, 104, 104, 114, 114, 119, 125, 132, 132, 134, 145, 145, 173, 179, 186, 193, 193, 205, 208, 208, 219, 219, 227, 229, 231, 235], "ζ = 1/2": [33, 81, 89, 89, 110, 120, 120, 123, 123, 125, 131, 134, 134, 140, 140, 143, 166, 166, 180, 189, 198, 198, 205, 220, 221, 224, 243, 243, 245, 260]}}, "density_of_states": {"bin_width_cm-1": 20, "percent_of_modes": [0, 0, 2, 5, 8, 13, 21, 4, 4, 16, 13, 12, 2]}, "mean_frequency_cm-1": 156, "mean_frequency_by_element_cm-1": {"Sc": 191, "Ni": 142, "Sn": 116}, "debye_temperature_of_the_mean_frequency_K": 300, "widest_gap_cm-1": 0, "zero_point_energy_meV_per_atom": 29.1, "vibrational_free_energy_meV_per_atom": {"50 K": 29, "100 K": 25, "200 K": 6, "298 K": -25, "600 K": -161, "1000 K": -402}, "vibrational_entropy_J_per_K_mol_atoms": {"50 K": 3.0, "100 K": 11.3, "200 K": 25.1, "298 K": 34.3, "600 K": 51.2, "1000 K": 63.9}, "isochoric_heat_capacity_J_per_K_mol_atoms": {"50 K": 7.2, "100 K": 16.5, "200 K": 22.3, "298 K": 23.7, "600 K": 24.6, "1000 K": 24.8}, "isochoric_specific_heat_at_298_K_J_per_g_K": 0.363, "mean_on_site_force_constant_N_per_m": {"Sc": 102, "Ni": 76, "Sn": 105}, "rms_displacement_along_one_axis_at_298_K_Å": {"Sc": 0.085, "Ni": 0.096, "Sn": 0.081}, "rms_displacement_along_one_axis_at_0_K_Å": {"Sc": 0.047, "Ni": 0.048, "Sn": 0.037}, "rms_displacement_by_axis_at_298_K_Å": {"Sc": {"c": 0.081, "perpendicular to c": 0.087}, "Ni": {"c": 0.111, "perpendicular to c": 0.088}, "Sn": {"c": 0.088, "perpendicular to c": 0.077}}}, "structure": {"cell": {"a": 7.08, "c": 3.356}, "sites": [["Sc", "4g", 0.1693, 0.6693, 0], ["Ni", "4h", 0.3762, 0.8762, 0.5], ["Sn", "2b", 0, 0, 0.5]], "relaxed_in": "r²SCAN", "starting_structure": "a measured one from the Crystallography Open Database"}, "ground_state": {"method": "r²SCAN", "program": "dft", "energy_above_hull_meV_per_atom": 12, "magnetic_order": "none"}, "notes_on_the_results": {"notes": ["The zone's boundary is listed only where a wave doubles the cell. The softest mode there has 81% of its kinetic energy on Ni and 19% on Sc, and moves the atoms mostly along c. Ni moves furthest.", "The spectrum has no gap wider than 6 cm⁻¹.", "The remaining notes are on the crystal's structure and ground state.", "Learned potentials relaxed some other structures of this formula and put them higher, and DFT didn't calculate them, so one may still be lower."]}, "run_times": {"this_property": ["r²SCAN single point (10 atoms, 512 k-points): 25 s on 4 vCPUs (AMD EPYC).", "r²SCAN single point, 37 runs: from 20 s (10 atoms, 1,536 k-points) to 4.2 min (20 atoms, 768 k-points) on 16 vCPUs, summing to 61 min.", "phonopy, phonon spectrum and thermal properties from given force constants (10 atoms): 2 s on 4 vCPUs (AMD EPYC).", "phonopy, phonon density of states from given force constants (10 atoms): 2 s on 4 vCPUs (AMD EPYC).", "phonopy, phonon dispersion from given force constants (10 atoms): 2 s on 4 vCPUs (AMD EPYC).", "Together these used 16 vCPU-hours."]}}